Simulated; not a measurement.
{"formula": "FePdPt2", "space_group": "P4/mmm", "property": "plasma frequency and Fermi velocity", "method": {"name": "r²SCAN", "program": "The DFT code and BoltzTraP2 26.3.1", "known_error": "In our tests on 28 metals, its plasma frequencies missed the measured ones by 13% in the median and were mostly too high, most of all in the magnets Fe and FeSn, at 1.7 and 2.6 times the measured."}, "notes": ["BoltzTraP2 interpolated the bands from 315 irreducible k-points. The sums over the Fermi surface are at 300 K, without spin–orbit coupling. The plasma frequency is Drude's, unscreened. All electrons are taken to have one mean free path λ, which isn't calculated. Correlations that make electrons heavier are left out.", "These are the figures of the magnetic order that is given, and can change much with that order.", "The remaining notes are on the crystal's structure and ground state.", "r²SCAN can give a metal moments that are too large, or that the real one lacks, and can choose the wrong order."], "caution": "The crystal's structure or ground state is in some doubt; see the notes after the results.", "values": {"plasma_frequency_eV": 6.99, "rms_fermi_velocity_1e5_m_per_s": 6.51, "resistivity_times_mean_free_path_1e-16_ohm_m2": 7.24, "lowest_plasma_frequency_eV": 4.72, "highest_plasma_frequency_eV": 7.89, "resistivity_times_mean_free_path_along_best_axis_1e-16_ohm_m2": 5.5, "resistivity_times_mean_free_path_along_worst_axis_1e-16_ohm_m2": 19.5, "spin_polarisation_of_current_percent": 11}, "structure": {"cell": {"a": 2.741, "c": 7.73}, "sites": [["Fe", "1a", 0, 0, 0], ["Pd", "1b", 0, 0, 0.5], ["Pt", "2h", 0.5, 0.5, 0.2334]], "relaxed_in": "r²SCAN", "starting_structure": "a calculated one from the Alexandria database"}, "ground_state": {"method": "r²SCAN", "program": "dft", "energy_above_hull_meV_per_atom": 0, "magnetic_order": "ferromagnetic", "kind_of_order_is_decided_in_this_method": false}, "notes_on_the_results": {"notes": ["The plasma frequency is 7.89 eV in the ab plane and 4.72 along c, with a root mean square of 6.99.", "The resistivity times λ is 5.50 × 10⁻¹⁶ Ω m² in the ab plane and 19.5 along c, with a harmonic mean of 7.24.", "The mean plasma frequency is 5.20 eV for the majority spin and 4.67 eV for the minority spin, which add in squares. In these sums the two spins have 0.20 and 0.44 states per eV and atom, with root-mean-square velocities of 8.75 and 5.22 × 10⁵ m/s. With one relaxation time, the current's spin polarisation is 11%, in favour of the majority spin.", "The remaining notes are on the crystal's structure and ground state.", "The magnetic order is undecided, since the lowest states are too close to rank with confidence."]}, "run_times": {"this_property": ["r²SCAN single point with band energies (4 atoms, 3,456 k-points, bands at 126 k-points, spin-polarised): 31 s on 4 vCPUs (AMD EPYC).", "r²SCAN single point with band energies, 2 runs (4 atoms, 3,456 k-points, spin-polarised): 13 s (bands at 315 k-points) and 13 s (bands at 320 k-points) on 16 vCPUs (AMD EPYC).", "BoltzTraP2, band interpolation and Boltzmann transport, 2 runs (4 atoms): 36 s (15 bands, 315 irreducible k-points) and 43 s (16 bands, 126 irreducible k-points) on 4 vCPUs (AMD EPYC).", "Together these used 14 vCPU-minutes."]}}